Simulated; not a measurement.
{"formula": "Mg2AuAl3", "space_group": "P6_3/mmc", "property": "Bader charges", "method": {"name": "r²SCAN, with Bader's analysis of the density", "program": "our DFT code", "known_error": "In our tests on over 100 crystals, our DFT code's and VASP's mean charges of an element differed by 0.01 e in the median, and by about 0.3 e at most, in perchlorates, where our DFT code's match a calculation with all the electrons."}, "notes": ["A Bader charge is not an oxidation state: in a salt it's usually smaller, and in an alloy it also counts how the atoms share the space.", "Our own script averages the atoms' charges, and gives any maximum of the density on a bond between two like atoms of a non-metal or metalloid to those atoms.", "Electrons between the atoms, as in an electride, count as an atom's unless the density has a maximum there.", "The values leave out spin–orbit coupling."], "structure": {"cell": {"a": 5.382, "c": 8.464}, "sites": [["Mg", "4f", "1/3", "2/3", 0.0677], ["Au", "2a", 0, 0, 0], ["Al", "6h", 0.8284, 0.6568, 0.25]], "relaxed_in": "r²SCAN", "starting_structure": "a calculated one from the Alexandria database"}, "values": {"mean_charges_e": {"Mg": 1.57, "Au": -3.59, "Al": 0.15}, "mean_basin_volumes_Å3": {"Mg": 6.7, "Au": 38.4, "Al": 18.2}}, "ground_state": {"method": "r²SCAN", "program": "our DFT code", "energy_above_hull_meV_per_atom": 10, "magnetic_order": "none"}, "run_times": {"this_property": ["Our DFT code, r²SCAN single point with Bader charges (12 atoms, 486 k-points): 28 s on 4 vCPUs (AMD EPYC)."]}}